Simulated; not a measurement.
{"formula": "YGaO3", "space_group": "Pnma", "property": "barrier to an ion's migration", "of": {"ion": "Y", "charge": 3, "mechanism": "vacancy", "path": "the easiest that leads in all three directions"}, "method": {"name": "r²SCAN in a supercell, on paths from nudged elastic bands in the learned potential PET-MAD", "program": "The DFT code, with UPET 0.3.1 and ASE 3.30 for the paths"}, "notes": ["The barrier is the least energy, above the lowest form of one isolated vacancy, at which the hops that were found join into one network in three directions. The energy to make the vacancy, its binding to other defects, and zero-point motion are left out.", "The supercell has 80 atoms and repeats every 10.5 Å, with the crystal's lattice held. The vacancy is made by removing Y³⁺, against a uniform background charge, so no polaron goes with it. A real vacancy may take a lower charge than that.", "The potential's own figures and the size corrections come from structures that the learned potential PET-MAD relaxed and DFT didn't. The potential was trained on r²SCAN, and has no notion of charge.", "Each energy has its own size correction, for the strain between the defect and its periodic copies, which the potential finds in a cell of 320 atoms. By a sum over point charges, the charge's interaction with its copies makes the barrier too high by about 2.1 eV divided by the static permittivity, which wasn't calculated.", "The search follows a limited number of forms and hops, and can miss a lower path.", "Fixed settings of the search for hops, unless a run says otherwise: BFGS relaxes the defect's forms to 0.015 eV/Å or for 150 steps, whichever comes first. Each hop is first relaxed halfway along, in up to 5 of the roomiest ways past the atoms in between. Only hops that may bear on a barrier, and a few more, get a band, by one of those ways. Another way gets one only if its middle lies below that band's top, so a lower way can be missed. A band starts with 5 to 9 images between its ends, and has springs of 1 eV/Å² and the improved tangent. FIRE moves it to 0.3 eV/Å or for 25 steps, and then, with its top image climbing and looser limits for the others, to 0.04 eV/Å or for 80 steps. A band that passes a resting place is split there. A top image that hasn't settled is then moved on its own, by BFGS. A hop is given up if its ends relax to other places, if over 0.12 eV/Å is left on its top image, or if an atom jumps over 2.2 Å between images. In a larger cell BFGS relaxes each form and saddle to 0.01 eV/Å or for 110 steps, with a saddle kept from moving along its band. Any band still running 120 minutes into the search is stopped, and so is any relaxation at 180 minutes.", "Fixed settings of DFT's correction of a hop: it takes up to 10 quasi-Newton steps, which start from the potential's force constants and move no atom over 0.2 Å. They end once the next is predicted to change the energy by under 0.02 eV, or 0.06 after the last that is allowed, and that change is added. A saddle whose first forces reach 0.15 eV/Å (rms) is also tested by a step off it, if any step is left.", "The remaining notes are on the crystal's structure and ground state.", "The gap in r²SCAN is typically 20 to 30% too narrow, by our tests."], "caution": "Some of these results are doubtful; see the notes after them.", "structure": {"cell": {"a": 5.536, "b": 7.545, "c": 5.256}, "sites": [["Y", "4c", 0.0671, 0.25, 0.4821], ["Ga", "4a", 0, 0, 0], ["O", "4c", 0.4651, 0.25, 0.6057], ["O", "8d", 0.197, 0.5543, 0.6952]], "relaxed_in": "r²SCAN", "starting_structure": "a calculated one from the Materials Cloud three-dimensional crystals database, as copied in the data set Massive Atomic Diversity"}, "values": {"barrier_in_all_three_directions_eV": 3.56, "hops_calculated_in_DFT": [{"between": "two Y sites", "length_Å": 3.95, "direction": "along ⟨101⟩", "saddle_above_the_lowest_form_eV": 3.41}, {"between": "two Y sites", "length_Å": 3.85, "saddle_above_the_lowest_form_eV": 3.56}], "neighbours_of_the_moving_ion": {"at_the_limiting_saddle": "4 O at 2.07 to 2.27 Å, 2 more O at 2.67 Å and 4 Ga at 2.82 to 2.92 Å", "nearest_other_atom_there": "O at 3.35 Å", "nearest_O_there_had_they_not_moved": "1.55 to 2.36 Å", "nearest_O_when_it_is_on_its_lattice_site": "6 at 2.24 to 2.48 Å"}, "size_correction_in_the_barrier_eV": -0.01, "by_the_learned_potential_alone": {"barrier_in_all_three_directions_eV": 3.47, "energies_along_the_limiting_hop_without_size_correction_eV": [0.0, 0.52, 1.42, 2.56, 3.47, 2.62, 1.47, 0.54, 0.0], "limiting_hop_bows_by_Å": 0.2}}, "ground_state": {"method": "r²SCAN", "program": "dft", "energy_above_hull_meV_per_atom": 31, "magnetic_order": "none"}, "notes_on_the_results": {"notes": ["On the potential's vacancy and saddle, r²SCAN found forces of 0.17 eV/Å (rms). Relaxing them in r²SCAN moved atoms by up to 0.08 Å. That took 2 steps for the vacancy and 1 step for the saddle.", "Of 6 candidate hops, the potential has a finished band for 3. With no correction for the cell's size, it has the limiting hop's top at 3.47 eV. The lowest hop that this calculation left to the potential is one of 3.69 Å along ⟨101⟩, with its top at 3.98 eV.", "The easiest path, which crosses the crystal along a, takes 3.41 eV, by a calculation that rests partly on structures which only the potential relaxed.", "The potential's own barrier is rough, as any over 3 eV is, since a potential learns few cells that are so squeezed.", "In the supercell the potential has 3.31 eV for the saddle that limits its own easiest path, and on the same structures, with no atom moved, a second potential, PET-OMat, has 3.31 eV."]}, "run_times": {"this_property": ["The learned potential PET-MAD, relaxations and nudged elastic bands for a vacancy's hops, then single points of the smaller cell in PET-OMat (79 atoms, at least 3 paths, minima and saddles relaxed again with 319 atoms): 3.6 min on 16 vCPUs (Intel Xeon).", "The learned potential PET-MAD, finite-difference Hessian to precondition DFT's steps, 3 runs (79 atoms): 66 to 99 s each on 4 vCPUs (AMD EPYC), summing to 4.4 min.", "r²SCAN single point, 7 runs (79 atoms, 1 k-point, charged cell): 20 to 48 s each on 4 vCPUs, summing to 3.7 min.", "Together these used 90 vCPU-minutes."]}}